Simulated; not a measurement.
{"formula": "SrFe2O(BO3)2", "space_group": "R32", "property": "effective masses", "method": {"name": "r²SCAN+U without spin–orbit coupling or phonons, as the bare bands' conductivity masses, averaged over each edge's carriers at 300 K", "program": "The DFT code and BoltzTraP2 26.3.1"}, "notes": ["A carrier's mass is the harmonic mean over directions.", "The distance to the next band is the least at one k-point, among the states within 0.1 eV of the edge.", "The masses are averaged over magnetic domains.", "The moments are held in their order, which a real crystal may have lost at 300 K. Another order, even of nearly the same energy, can halve or double a heavy mass.", "Values are capped at 50 mₑ. A heavier mass is only rough, and the interpolation's noise can make it far too light.", "These masses can depend strongly on the U, and with the same U two codes differed by a quarter in one of our tests. Real carriers in such a crystal may hop as small polarons, which are left out.", "The remaining notes are on the crystal's structure and ground state.", "In our tests on oxides, the gap in r²SCAN with a U missed measured ones by 0.5 eV on average, and was about as often too wide as too narrow.", "r²SCAN+U can choose the wrong magnetic order, or give one to a crystal that really has none."], "caution": "Some of these results are doubtful; see the notes after them.", "values": {"electron_mass_mₑ": "over 50", "electron_masses_by_direction_mₑ": {"in the ab plane": 40, "along c": "over 50"}, "electron_density_of_states_mass_mₑ": 28, "effective_density_of_conduction_states_at_300_K_per_cm3": 3.6e+21, "distance_to_the_next_conduction_band_of_its_spin_eV": 0.0, "hole_mass_mₑ": 11, "hole_masses_by_direction_mₑ": {"in the ab plane": 8.0, "along c": 33}, "hole_density_of_states_mass_mₑ": 12, "effective_density_of_valence_states_at_300_K_per_cm3": 9.9e+20, "distance_to_the_next_valence_band_of_its_spin_eV": 0.0}, "structure": {"cell": {"a": 5.028, "c": 24.967}, "sites": [["Sr", "3a", 0, 0, 0], ["Fe", "6c", 0, 0, 0.4289], ["B", "6c", 0, 0, 0.2678], ["O", "3b", 0, 0, 0.5], ["O", "18f", 0.036, 0.7468, 0.2696]], "relaxed_in": "r²SCAN+U (U = 2.5 eV on Fe)", "starting_structure": "a calculated one from the Alexandria database"}, "ground_state": {"method": "r²SCAN+U", "program": "dft", "energy_above_hull_meV_per_atom": 67, "magnetic_order": "antiferromagnetic"}, "notes_on_the_results": {"notes": ["Electrons: 40.3 mₑ in the ab plane and 200 along c, with a harmonic mean of 55. Their density-of-states mass, with all bands and valleys, is 27.5 mₑ. At the edge's own wavevector, the next band of its spin lies 0.01 eV higher. Among the states within 0.1 eV of the edge, that vertical distance falls to zero.", "The magnetic cell is twice as large as the crystal's primitive cell. That folds the bands, so the next band can be the same one, brought from another wavevector.", "The remaining notes are on the crystal's structure and ground state.", "In its magnetic order, a distortion shifts atoms by up to 0.01 Å, which is averaged out in the structure that is given."], "on_the_method": {"known_error": "We have no test on magnets or on bands as narrow as its electrons' and holes', whose masses depend strongly on the functional and the U, and whose real carriers often hop as small polarons."}}, "run_times": {"this_property": ["r²SCAN+U single point with band energies, 6 runs (24 atoms, 120 k-points, spin-polarised): from 24 s (bands at 2 k-points) to 2.9 min (bands at 320 k-points) on 16 vCPUs (AMD EPYC), summing to 8.2 min.", "BoltzTraP2, band interpolation and Boltzmann transport (24 atoms, 18 bands, 371 irreducible k-points): 7 s on 4 vCPUs (Intel Xeon).", "Together these used 2.2 vCPU-hours."]}}